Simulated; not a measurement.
{"series": "GaN with 4 Zn on cation sites and 4 Si on cation sites, in a cell of 48 formula units, as a film", "what_changes": "the strain", "about": "These values are gathered from the members' own records, and the series may have further members that aren't given here. A pair of members is compared in the methods that have both. The methods disagree on it if two put it in opposite orders, each by more than any stated margin, and it's otherwise too close to tell if one is within that margin. Signs are counted likewise. A percentage is null where the mean size is within the margin. Agreement between methods doesn't show that they're right.", "quantities": [{"quantity": "the wurtzite phase's gap, in eV", "methods_and_checks": ["DFT, from structures that the learned potential PET-MAD proposed. Each semilocal functional has its own relaxations, and any other method is a single point on those of r²SCAN+rVV10. A film is a bulk cell, strained from its own composition's stress-free wurtzite phase. The gap counts a defect's level. The nearest checks against measurements follow. The HSE06 gap, against AlScN, AlBN, AlYN and ZnMgO films: 12% off on 13 values (mark 10%); the changes are 39% off; 7 of 8 go the right way. This missed our marks."], "members": [{"member": "-2%", "r²SCAN+rVV10": 2.03, "r²SCAN": 2.04, "PBEsol": 1.56, "LDA": 1.78, "HSE06": 2.98}, {"member": "0%", "r²SCAN+rVV10": 1.99, "r²SCAN": 2.0, "PBEsol": 1.53, "LDA": 1.75, "HSE06": 2.92}, {"member": "2%", "r²SCAN+rVV10": 1.9, "r²SCAN": 1.9, "PBEsol": 1.45, "LDA": 1.67, "HSE06": 2.81}], "agreement": {"margin": 0.03, "all methods": {"on_each_member's_sign": {"agree": 3, "disagree": 0}, "on_each_pair's_order": {"agree": 2, "disagree": 0, "too_close_to_tell": 1}}, "r²SCAN against r²SCAN+rVV10": {"on_each_member's_sign": {"agree": 3, "disagree": 0}, "on_each_pair's_order": {"agree": 3, "disagree": 0}, "mean_difference": 0.00667, "mean_absolute_difference_as_percent_of_the_mean_size": 0.3, "mean_absolute_difference_in_changes_between_members_as_percent_of_their_mean_size": 7.7}, "PBEsol against r²SCAN+rVV10": {"on_each_member's_sign": {"agree": 3, "disagree": 0}, "on_each_pair's_order": {"agree": 2, "disagree": 0, "too_close_to_tell": 1}, "mean_difference": -0.46, "mean_absolute_difference_as_percent_of_the_mean_size": 23.3, "mean_absolute_difference_in_changes_between_members_as_percent_of_their_mean_size": 15.4}, "LDA against r²SCAN+rVV10": {"on_each_member's_sign": {"agree": 3, "disagree": 0}, "on_each_pair's_order": {"agree": 2, "disagree": 0, "too_close_to_tell": 1}, "mean_difference": -0.24, "mean_absolute_difference_as_percent_of_the_mean_size": 12.2, "mean_absolute_difference_in_changes_between_members_as_percent_of_their_mean_size": 15.4}, "HSE06 against r²SCAN+rVV10": {"on_each_member's_sign": {"agree": 3, "disagree": 0}, "on_each_pair's_order": {"agree": 3, "disagree": 0}, "mean_difference": 0.93, "mean_absolute_difference_as_percent_of_the_mean_size": 47.1, "mean_absolute_difference_in_changes_between_members_as_percent_of_their_mean_size": 30.8}}}, {"quantity": "the barrier to uniform reversal by the layered hexagonal structure, in meV per formula unit", "methods_and_checks": ["DFT, from structures that the learned potential PET-MAD proposed. Each semilocal functional has its own relaxations, and any other method is a single point on those of r²SCAN+rVV10. A film is a bulk cell, strained from its own composition's stress-free wurtzite phase. A barrier is its top over the starting state, so it leaves out the larger climb from any lower structure on the way. Barriers have no measured values. The nearest checks against measurements follow, for r²SCAN+rVV10. The steepest slope of a uniform reversal's energy against its polarisation, in stress-free cells, against alloy films' coercive fields: 4.0 times as large on 9 values (mark 50%). This missed our marks. In clamped AlScN it's 6 times. Films switch by nuclei and moving walls. That slope's relative changes, against those of coercive fields: the changes are 39% off; 12 of 14 go the right way. This met our marks."], "members": [{"member": "-2%", "r²SCAN+rVV10": 653.2, "r²SCAN": 637.3, "PBEsol": 616.6, "LDA": 648.8, "HSE06": 651.8}, {"member": "0%", "r²SCAN+rVV10": 553.8, "r²SCAN": 548.3, "PBEsol": 523.6, "LDA": 547.8, "HSE06": 558.5}, {"member": "2%", "r²SCAN+rVV10": 460.0, "r²SCAN": 461.5, "PBEsol": 433.1, "LDA": 451.1, "HSE06": 468.8}], "agreement": {"margin": 2.0, "all methods": {"on_each_member's_sign": {"agree": 3, "disagree": 0}, "on_each_pair's_order": {"agree": 3, "disagree": 0}}, "r²SCAN against r²SCAN+rVV10": {"on_each_member's_sign": {"agree": 3, "disagree": 0}, "on_each_pair's_order": {"agree": 3, "disagree": 0}, "mean_difference": -6.63, "mean_absolute_difference_as_percent_of_the_mean_size": 1.4, "mean_absolute_difference_in_changes_between_members_as_percent_of_their_mean_size": 9.0}, "PBEsol against r²SCAN+rVV10": {"on_each_member's_sign": {"agree": 3, "disagree": 0}, "on_each_pair's_order": {"agree": 3, "disagree": 0}, "mean_difference": -31.2, "mean_absolute_difference_as_percent_of_the_mean_size": 5.6, "mean_absolute_difference_in_changes_between_members_as_percent_of_their_mean_size": 5.0}, "LDA against r²SCAN+rVV10": {"on_each_member's_sign": {"agree": 3, "disagree": 0}, "on_each_pair's_order": {"agree": 3, "disagree": 0}, "mean_difference": -6.43, "mean_absolute_difference_as_percent_of_the_mean_size": 1.2, "mean_absolute_difference_in_changes_between_members_as_percent_of_their_mean_size": 2.3}, "HSE06 against r²SCAN+rVV10": {"on_each_member's_sign": {"agree": 3, "disagree": 0}, "on_each_pair's_order": {"agree": 3, "disagree": 0}, "mean_difference": 4.03, "mean_absolute_difference_as_percent_of_the_mean_size": 0.9, "mean_absolute_difference_in_changes_between_members_as_percent_of_their_mean_size": 5.3}}}, {"quantity": "the barrier on the lowest free path found, in meV per formula unit", "methods_and_checks": ["DFT, from structures that the learned potential PET-MAD proposed. Each semilocal functional has its own relaxations, and any other method is a single point on those of r²SCAN+rVV10. A film is a bulk cell, strained from its own composition's stress-free wurtzite phase. A barrier is its top over the starting state, so it leaves out the larger climb from any lower structure on the way. On a free path the rows of atoms needn't reverse in step, so its barrier depends on the cell's size. The main method is r²SCAN+rVV10. The other methods have only the saddle that is highest in the main one. Barriers have no measured values. The nearest checks against measurements follow, for r²SCAN+rVV10. The steepest slope of a uniform reversal's energy against its polarisation, in stress-free cells, against alloy films' coercive fields: 4.0 times as large on 9 values (mark 50%). This missed our marks. In clamped AlScN it's 6 times. Films switch by nuclei and moving walls. That slope's relative changes, against those of coercive fields: the changes are 39% off; 12 of 14 go the right way. This met our marks."], "members": [{"member": "-2%", "r²SCAN+rVV10": 118.0, "r²SCAN": 110.7, "PBEsol": 110.7, "LDA": 119.4, "HSE06": 107.6}, {"member": "0%", "r²SCAN+rVV10": 109.3, "r²SCAN": 102.8, "PBEsol": 102.7, "LDA": 110.4, "HSE06": 100.0}, {"member": "2%", "r²SCAN+rVV10": 99.6, "r²SCAN": 94.4, "PBEsol": 93.4, "LDA": 100.0, "HSE06": 92.5}], "agreement": {"margin": 2.0, "all methods": {"on_each_member's_sign": {"agree": 3, "disagree": 0}, "on_each_pair's_order": {"agree": 3, "disagree": 0}}, "r²SCAN against r²SCAN+rVV10": {"on_each_member's_sign": {"agree": 3, "disagree": 0}, "on_each_pair's_order": {"agree": 3, "disagree": 0}, "mean_difference": -6.33, "mean_absolute_difference_as_percent_of_the_mean_size": 5.8, "mean_absolute_difference_in_changes_between_members_as_percent_of_their_mean_size": 11.4}, "PBEsol against r²SCAN+rVV10": {"on_each_member's_sign": {"agree": 3, "disagree": 0}, "on_each_pair's_order": {"agree": 3, "disagree": 0}, "mean_difference": -6.7, "mean_absolute_difference_as_percent_of_the_mean_size": 6.1, "mean_absolute_difference_in_changes_between_members_as_percent_of_their_mean_size": 6.0}, "LDA against r²SCAN+rVV10": {"on_each_member's_sign": {"agree": 3, "disagree": 0}, "on_each_pair's_order": {"agree": 3, "disagree": 0}, "mean_difference": 0.967, "mean_absolute_difference_as_percent_of_the_mean_size": 0.9, "mean_absolute_difference_in_changes_between_members_as_percent_of_their_mean_size": 5.4}, "HSE06 against r²SCAN+rVV10": {"on_each_member's_sign": {"agree": 3, "disagree": 0}, "on_each_pair's_order": {"agree": 3, "disagree": 0}, "mean_difference": -8.93, "mean_absolute_difference_as_percent_of_the_mean_size": 8.2, "mean_absolute_difference_in_changes_between_members_as_percent_of_their_mean_size": 17.9}}}, {"quantity": "the polarisation that reverses by the layered hexagonal structure, in μC/cm²", "methods_and_checks": ["DFT, from structures that the learned potential PET-MAD proposed. Each semilocal functional has its own relaxations, and any other method is a single point on those of r²SCAN+rVV10. A film is a bulk cell, strained from its own composition's stress-free wurtzite phase. The nearest checks against measurements follow, for r²SCAN+rVV10. The polarisation, against the remanent one of AlScN, AlBN, AlYN, AlGdN, GaScN and ZnMgO films: 7% off on 15 values (mark 10%); the changes are 37% off; 6 of 6 go the right way. This met our marks."], "members": [{"member": "-2%", "r²SCAN+rVV10": 144.2, "r²SCAN": 143.3, "PBEsol": 143.7, "LDA": 146.9}, {"member": "0%", "r²SCAN+rVV10": 135.7, "r²SCAN": 135.0, "PBEsol": 135.3, "LDA": 138.1}, {"member": "2%", "r²SCAN+rVV10": 128.2, "r²SCAN": 127.8, "PBEsol": 127.9, "LDA": 130.3}], "agreement": {"margin": 0.3, "all methods": {"on_each_member's_sign": {"agree": 3, "disagree": 0}, "on_each_pair's_order": {"agree": 3, "disagree": 0}}, "r²SCAN against r²SCAN+rVV10": {"on_each_member's_sign": {"agree": 3, "disagree": 0}, "on_each_pair's_order": {"agree": 3, "disagree": 0}, "mean_difference": -0.667, "mean_absolute_difference_as_percent_of_the_mean_size": 0.5, "mean_absolute_difference_in_changes_between_members_as_percent_of_their_mean_size": 3.1}, "PBEsol against r²SCAN+rVV10": {"on_each_member's_sign": {"agree": 3, "disagree": 0}, "on_each_pair's_order": {"agree": 3, "disagree": 0}, "mean_difference": -0.4, "mean_absolute_difference_as_percent_of_the_mean_size": 0.3, "mean_absolute_difference_in_changes_between_members_as_percent_of_their_mean_size": 1.3}, "LDA against r²SCAN+rVV10": {"on_each_member's_sign": {"agree": 3, "disagree": 0}, "on_each_pair's_order": {"agree": 3, "disagree": 0}, "mean_difference": 2.4, "mean_absolute_difference_as_percent_of_the_mean_size": 1.8, "mean_absolute_difference_in_changes_between_members_as_percent_of_their_mean_size": 3.7}}}]}